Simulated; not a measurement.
{"formula": "MnPo2O6", "space_group": "P2_1/c", "property": "electric field gradients and quadrupole couplings", "method": {"name": "r²SCAN+U (U = 1.7 eV on Mn)", "program": "dft", "known_error": "In our tests on 74 crystals, none a known magnet or with a U, 83 quadrupole couplings lay typically 10% from the measured ones, but small ones can be far off, and in four salts with nearly degenerate d orbitals Fe's Mössbauer splittings were mostly 1.6 to 3 times too large."}, "notes": ["The gradients are for atoms at rest. Vzz is the tensor's principal value of largest size. A coupling is the size of eQVzz/h, for the isotope's tabulated quadrupole moment Q (Stone, IAEA, INDC(NDS)-0833, 2021). A site's number counts its element's sites in the structure's order.", "Spin–orbit coupling is left out, which can move the gradients at and beside Po. In our tests it moved some heavy elements' by next to nothing, and Bi's in Bi₂Se₃ by over half.", "We haven't compared a gradient at Po with measurement, so the known error doesn't cover it.", "The gradients are those of the magnetic state, whose order, uneven filling of the orbitals or slight distortion can give a site a gradient or an asymmetry that the structure's symmetry forbids. Where it makes a site's atoms differ, the largest is given. An NQR line leaves out the hyperfine field of that order, which would split it.", "The remaining notes are on the crystal's structure and ground state.", "Nearly all the compounds of Po from which the hull is built are copies of like elements' compounds, so a missing competing phase is likelier than usual.", "Without spin–orbit coupling, the gap in r²SCAN+U of a compound of Pb, Bi or Po can be far wider than the real one, as it is in PbTe and Bi₂Te₃.", "With spin–orbit coupling a gap in r²SCAN+U is usually too narrow, so it needn't be nearer the real one than the gap without.", "r²SCAN+U can choose the wrong magnetic order, or give one to a crystal that really has none."], "caution": "Some of these results are doubtful; see the notes after them.", "structure": {"cell": {"a": 5.212, "b": 6.484, "c": 8.975, "beta": 124.19}, "sites": [["Mn", "2a", 0, 0, 0], ["Po", "4e", 0.3011, 0.1315, 0.7805], ["O", "4e", 0.1436, 0.0688, 0.2389], ["O", "4e", 0.2543, 0.7402, 0.5851], ["O", "4e", 0.334, 0.147, 1.0231]], "relaxed_in": "r²SCAN+U (U = 1.7 eV on Mn)", "starting_structure": "a guess, made by putting other elements into another crystal's structure, with its cell estimated from like compounds, by learned potentials and a fit to DFT's volumes"}, "values": {"sites": {"Mn": {"Vzz_1e21_V_per_m2": 1.65, "asymmetry": 0.29, "Vzz_axis": "at 83° to its shortest bond (to O)", "isotope": "55Mn", "quadrupole_coupling_size_MHz": 13.1, "highest_NQR_line_MHz": 3.88}, "Po": {"Vzz_1e21_V_per_m2": -61.0, "asymmetry": 0.4}, "O1": {"Vzz_1e21_V_per_m2": -8.1, "asymmetry": 0.84, "isotope": "17O", "quadrupole_coupling_size_MHz": 5.01, "highest_NQR_line_MHz": 1.36}, "O2": {"Vzz_1e21_V_per_m2": -9.5, "asymmetry": 0.73, "isotope": "17O", "quadrupole_coupling_size_MHz": 5.88, "highest_NQR_line_MHz": 1.63}, "O3": {"Vzz_1e21_V_per_m2": 7.51, "asymmetry": 0.7, "isotope": "17O", "quadrupole_coupling_size_MHz": 4.65, "highest_NQR_line_MHz": 1.29}}}, "ground_state": {"method": "r²SCAN+U", "program": "dft", "energy_above_hull_meV_per_atom": 29, "magnetic_order": "ferromagnetic"}, "notes_on_the_results": {"notes": ["By Löwdin's projections, Mn's d orbitals hold 4.99 electrons, and dxy + dx²−y² − (dxz + dyz)/2 − dz² is +0.04, with z along the axis of Vzz. These counts move charge from anions to cations, so they compare only between sites with like neighbours, and to about 0.03 electron. A positive imbalance makes Vzz more positive, but uneven p orbitals, which aren't counted, often outweigh it.", "Where the asymmetry is near 1, Vzz's sign and axis say little."]}, "run_times": {"this_property": ["r²SCAN+U single point with electric field gradients (18 atoms, 160 k-points, spin-polarised): 48 s on 16 vCPUs (Intel Xeon).", "r²SCAN+U single point (18 atoms, 160 k-points, spin-polarised): 68 s on 16 vCPUs (Intel Xeon).", "Together these used 31 vCPU-minutes."]}}